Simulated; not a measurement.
{"formula": "MoPdPt", "space_group": "Pmmn", "property": "electric field gradients and quadrupole couplings", "method": {"name": "r²SCAN", "program": "our DFT code", "known_error": "These runs use's own PAW data, which differ from the ground state's."}, "notes": ["The gradients are for atoms at rest. Vzz is the tensor's principal value of largest size. A coupling is the size of eQVzz/h, for the isotope's tabulated quadrupole moment Q (Stone, IAEA, INDC(NDS)-0833, 2021).", "Spin–orbit coupling is left out, which can move the gradients at and beside Pt. In our tests it moved some heavy elements' by next to nothing, and Bi's in Bi₂Se₃ by over half.", "We haven't compared a gradient at Pt with measurement, so the known error doesn't cover it."], "caution": "Some of these results are doubtful; see the notes after them.", "values": {"sites": {"Mo": {"Vzz_1e21_V_per_m2": 2.35, "asymmetry": 0.01, "isotope": "95Mo", "quadrupole_coupling_size_MHz": 1.25, "highest_NQR_line_MHz": 0.375}, "Pd": {"Vzz_1e21_V_per_m2": -3.4, "asymmetry": 0.59, "isotope": "105Pd", "quadrupole_coupling_size_MHz": 54.3, "highest_NQR_line_MHz": 15.4}, "Pt": {"Vzz_1e21_V_per_m2": -4.1, "asymmetry": 0.86, "Vzz_axis": "along a (towards a neighbouring Pt)"}}}, "structure": {"origin_choice": 2, "cell": {"a": 2.755, "b": 3.945, "c": 8.263}, "sites": [["Mo", "2a", 0.25, 0.25, 0.2486], ["Pd", "2a", 0.25, 0.25, 0.5815], ["Pt", "2a", 0.25, 0.25, 0.9099]], "relaxed_in": "r²SCAN", "starting_structure": "a calculated one from the Open Quantum Materials Database"}, "ground_state": {"method": "r²SCAN", "program": "our DFT code", "energy_above_hull_meV_per_atom": 14, "magnetic_order": "none"}, "notes_on_the_results": {"notes": ["By Löwdin's projections in our DFT code, Pt's d orbitals hold 8.86 electrons, and dxy + dx²−y² − (dxz + dyz)/2 − dz² is −0.05, with z along the axis of Vzz. These counts move charge from anions to cations, so they compare only between sites with like neighbours, and to about 0.03 electron. A positive imbalance makes Vzz more positive, but uneven p orbitals, which aren't counted, often outweigh it.", "The gradient at Pd and Pt is what is left of large parts that cancel. In our repeats of gradients over 0.3 × 10²¹ V/m² that passed our other checks, our DFT code's and VASP's sizes differed by over a quarter at 3 of 36 sites of Pd.", "At Mo and Pd, a coarser mesh of k-points may change the gradient by up to a quarter, or by 0.04 × 10²¹ V/m² where it is small.", "Where the asymmetry is near 1, Vzz's sign and axis say little.", "The remaining notes are on the crystal's structure and ground state.", "The crystal lies 14 meV per atom above another structure of this formula, one from OQMD in space group Imm2."]}, "run_times": {"this_property": ["Our DFT code, r²SCAN single point with electric field gradients (6 atoms, 4,410 k-points): 4.1 min on 4 vCPUs (Intel Xeon).", "Our DFT code, r²SCAN single point with electric field gradients on a coarser k-mesh as a check (6 atoms, 2,040 k-points): 18 s on 4 vCPUs (Intel Xeon).", "Our DFT code, r²SCAN single point (6 atoms, 936 k-points): 23 s on 4 vCPUs (Intel Xeon).", "Together these used 19 vCPU-minutes."]}}